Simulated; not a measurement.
{"formula": "La3Y2Sn3", "space_group": "P6_3/mcm", "property": "plasma frequency and Fermi velocity", "method": {"name": "r²SCAN", "program": "The DFT code and BoltzTraP2 26.3.1", "known_error": "In our tests on 28 metals, its plasma frequencies missed the measured ones by 13% in the median and were mostly too high, most of all in the magnets Fe and FeSn, at 1.7 and 2.6 times the measured."}, "notes": ["BoltzTraP2 interpolated the bands from 112 irreducible k-points. The sums over the Fermi surface are at 300 K, without spin–orbit coupling. The plasma frequency is Drude's, unscreened. All electrons are taken to have one mean free path λ, which isn't calculated. Correlations that make electrons heavier are left out.", "These are the figures of the magnetic order that is given, and can change much with that order.", "The remaining notes are on the crystal's structure and ground state.", "r²SCAN can give a metal moments that are too large, or that the real one lacks, and can choose the wrong order."], "structure": {"cell": {"a": 9.367, "c": 6.776}, "sites": [["La", "6g", 0.2564, 0, 0.25], ["Y", "4d", "1/3", "2/3", 0], ["Sn", "6g", 0.6075, 0, 0.25]], "relaxed_in": "r²SCAN", "starting_structure": "a calculated one from the Alexandria database"}, "values": {"plasma_frequency_eV": 1.66, "rms_fermi_velocity_1e5_m_per_s": 2.54, "resistivity_times_mean_free_path_1e-16_ohm_m2": 49.4, "lowest_plasma_frequency_eV": 1.47, "highest_plasma_frequency_eV": 1.99, "resistivity_times_mean_free_path_along_best_axis_1e-16_ohm_m2": 38.0, "resistivity_times_mean_free_path_along_worst_axis_1e-16_ohm_m2": 58.1, "spin_polarisation_of_current_percent": 14}, "ground_state": {"method": "r²SCAN", "program": "dft", "energy_above_hull_meV_per_atom": 15, "magnetic_order": "ferromagnetic"}, "notes_on_the_results": {"notes": ["The plasma frequency is 1.47 eV in the ab plane and 1.99 along c, with a root mean square of 1.66.", "The resistivity times λ is 58.1 × 10⁻¹⁶ Ω m² in the ab plane and 38.0 along c, with a harmonic mean of 49.4.", "The mean plasma frequency is 1.26 eV for the majority spin and 1.09 eV for the minority spin, which add in squares. In these sums the two spins have 0.31 and 0.22 states per eV and atom, with root-mean-square velocities of 2.52 and 2.58 × 10⁵ m/s. With one relaxation time, the current's spin polarisation is 14%, in favour of the majority spin."]}, "run_times": {"this_property": ["r²SCAN single point with band energies, 5 runs (16 atoms, 216 k-points, spin-polarised): from 40 s (bands at 20 k-points) to 2.1 min (bands at 320 k-points) on 16 vCPUs (AMD EPYC), summing to 6.8 min.", "BoltzTraP2, band interpolation and Boltzmann transport, 3 runs (16 atoms): from 2 s (18 bands, 48 irreducible k-points) to 3 s (18 bands, 112 irreducible k-points) on 4 vCPUs (AMD EPYC), summing to 8 s.", "Together these used 1.8 vCPU-hours."]}}